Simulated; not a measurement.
{"material": "SrZrO₃/SrSnO₃ on SrSnO₃(001)", "family": "junctions of perovskite oxides", "design": {"substrate": "SrSnO3", "face": "001", "first": "SrZrO3", "second": "SrSnO3"}, "junction": "SrZrO₃/SrSnO₃ on SrSnO₃(001)", "structure": "perovskite", "substrate": "SrSnO₃", "face": "(001)", "method": {"program": "dft", "version": "0.2.0 for most permittivities and relaxations of superlattices", "settings": "PAW at 520 eV. Each layer is relaxed in r²SCAN as a strained bulk crystal. Its band edges are those of a dielectric-dependent hybrid, which is PBE0 with its share of exact exchange set once to the inverse of the layer's electronic permittivity in r²SCAN. r²SCAN adds the shifts from a finer k-mesh and from spin–orbit coupling. The potentials at the atoms of an r²SCAN superlattice line up the two layers, whose middles are held while the interfaces relax, and the barriers are the mean of its two interfaces'."}, "check_against_measurements": {"summary": "The barrier for holes was compared with five measured junctions (Schafranek et al., 2011; Treske et al., 2015; Baniecki et al., 2017; Kim et al., 2019; Hoffmann et al., 2026), which are too few for a verdict. Two of the five are photoemission values that their authors think 0.3 and 0.4 eV too small, and two more junctions were left out since laboratories disagree. Its mean error was 0.58 eV in a value, more than the measured values' mean size of 0.34 eV, and 0.43 eV in a change between two junctions, which beats predicting no change (0.73 eV) only through one of the five. Two barriers calculated as 1.1 eV were measured as 0.16 and 0.30 eV, and one calculated as −0.54 eV as 0.15 eV. HSE06, which hadn't been chosen beforehand, did better on the same five, with 0.37 eV in a value and 0.16 eV in a change. The barrier for electrons did worse than predicting no change, with a mean error of 1.2 eV on six junctions, whose values were derived from valence offsets and gaps, or from tunnelling fits that their authors call underestimates (Kim et al., 2017 and 2019; Cho et al., 2021). Alloys and the gaps are unchecked.", "properties": {"barrier for holes": {"bar": "missed, with too few cases, an error in a change of 0.43 eV, against a bar of 0.35 and 0.73 for predicting no change, and an error in a value of 0.58 eV, against a bar of 0.17", "least_change_taken_as_resolved": "0.75 eV"}}, "failed": {"barrier for electrons": "an error in a change of 0.83 eV, against a bar of 0.13 and 0.27 for predicting no change"}}, "warnings": "An alloy is one small ordered cell, the interfaces are undoped, and the atoms don't vibrate. Whether a layer could be grown, or would relax its strain, separate or take another structure, is untested. Each bulk layer keeps a centre of inversion, so a ferroelectric is calculated unpolarised. The superlattice's free planes can polarise. In five junctions with a titanate, barring their moves in the plane changed the r²SCAN line-up by up to 0.05 eV. Relaxed in the DFT code's r²SCAN, eleven alloys' lattice constants lay from 0.1% below to 0.8% above the interpolated ones, so an alloy's strains can be out by that much. Two B cations in equal amounts are in rock-salt order, whose gap may be far from a random alloy's. The layers share an AO plane at one interface and a BO₂ plane at the other, and the barriers are the mean of the two. Those planes leave no charge even where the cations' valences differ, so any electron gas is left out.", "definitions": "The barrier for electrons is the second layer's conduction edge less the first's, and that for holes is the first's valence edge less the second's. Of the four methods, the last is the result, and the only one that the check against measurements speaks of. The substrate only sets the lattice in the plane. Strain is positive under tension, against a lattice that in an alloy is interpolated linearly between calculated ones.", "barriers_from_the_first_layer_into_the_second_eV": {"r²SCAN": {"electrons": -1.563, "holes": -0.071}, "HSE06": {"electrons": -1.753, "holes": 0.013}, "dielectric-dependent hybrid": {"electrons": -1.737, "holes": 0.11}, "that hybrid with spin–orbit coupling": {"electrons": -1.726, "holes": 0.113}}, "calculated_alignment": "staggered (type II)", "layers": [{"material": "SrZrO₃", "is_an_ordered_model_of_an_alloy": false, "strains_along_the_cell_vectors_in_the_plane_percent": [-1.53, -1.53], "principal_strains_in_the_plane_percent": [-1.53, -1.53], "strain_along_the_growth_percent": 1.06, "mean_bonds_A": {"Zr–O": 2.09}, "mean_B_O_B_angles_degrees": {"in the plane": 153.9, "across the plane": 158.2}, "electronic_permittivity_r2scan": 4.25, "share_of_exact_exchange": 0.235, "orbitals_of_the_edges_r2scan": {"valence": {"O 2p": 0.977, "Zr 4p": 0.005, "Sr 5s": 0.009}, "conduction": {"O 2p": 0.026, "Zr 4d": 0.973}}, "gap_eV": {"r²SCAN": 4.265, "HSE06": 5.282, "dielectric-dependent hybrid": 5.903, "that hybrid with spin–orbit coupling": 5.894}, "structure_before_relaxing_A": {"symbols": ["O", "O", "O", "O", "O", "O", "O", "O", "O", "O", "O", "O", "Zr", "Zr", "Zr", "Zr", "Sr", "Sr", "Sr", "Sr"], "cell": [[5.723, 0.0, 0.0], [0.0, 5.723, 0.0], [0.0, 0.0, 8.296462]], "positions": [[1.287675, 1.573825, -0.207397], [4.149175, 1.287675, 0.207397], [1.573825, 4.435325, -0.207397], [4.435325, 4.149175, 0.207397], [0.286171, 0.0, 2.074116], [2.575329, 2.8615, 2.074116], [1.287675, 1.573825, 4.355628], [4.149175, 1.287675, 3.940834], [1.573825, 4.435325, 4.355628], [4.435325, 4.149175, 3.940834], [-0.286171, 0.0, 6.222347], [3.147671, 2.8615, 6.222347], [0.0, 0.0, 0.0], [2.8615, 2.8615, 0.0], [0.0, 0.0, 4.148231], [2.8615, 2.8615, 4.148231], [2.8615, 0.0, 2.074116], [0.0, 2.8615, 2.074116], [2.8615, 0.0, 6.222347], [0.0, 2.8615, 6.222347]]}, "structure_after_relaxing_A": {"symbols": ["O", "O", "O", "O", "O", "O", "O", "O", "O", "O", "O", "O", "Zr", "Zr", "Zr", "Zr", "Sr", "Sr", "Sr", "Sr"], "cell": [[5.723, 0.0, 0.0], [0.0, 5.723, 0.0], [0.0, 0.0, 8.307152]], "positions": [[1.176517, 1.685294, 8.007557], [4.038017, 1.176206, 0.299595], [1.684983, 4.546794, 8.007557], [4.546483, 4.037706, 0.299595], [0.38862, 0.095465, 2.076788], [2.47288, 2.956965, 2.076788], [1.176517, 1.685294, 4.453171], [4.038017, 1.176206, 3.853981], [1.684983, 4.546794, 4.453171], [4.546483, 4.037706, 3.853981], [5.33438, -0.095465, 6.230364], [3.25012, 2.766035, 6.230364], [0.0, 0.0, -0.0], [2.8615, 2.8615, -0.0], [0.0, 0.0, 4.153576], [2.8615, 2.8615, 4.153576], [2.888605, -0.169181, 2.076788], [-0.027105, 2.692319, 2.076788], [2.834395, 0.169181, 6.230364], [0.027105, 3.030681, 6.230364]]}}, {"material": "SrSnO₃", "is_an_ordered_model_of_an_alloy": false, "strains_along_the_cell_vectors_in_the_plane_percent": [0.0, 0.0], "principal_strains_in_the_plane_percent": [0.0, 0.0], "strain_along_the_growth_percent": -0.06, "mean_bonds_A": {"Sn–O": 2.06}, "mean_B_O_B_angles_degrees": {"in the plane": 158.3, "across the plane": 158.1}, "electronic_permittivity_r2scan": 3.98, "share_of_exact_exchange": 0.251, "orbitals_of_the_edges_r2scan": {"valence": {"O 2p": 0.992, "Sr 4p": 0.006}, "conduction": {"O 2s": 0.236, "O 2p": 0.208, "Sn 5s": 0.456, "Sr 4s": 0.007, "Sr 5s": 0.092}}, "gap_eV": {"r²SCAN": 2.631, "HSE06": 3.542, "dielectric-dependent hybrid": 4.276, "that hybrid with spin–orbit coupling": 4.281}, "structure_before_relaxing_A": {"symbols": ["O", "O", "O", "O", "O", "O", "O", "O", "O", "O", "O", "O", "Sn", "Sn", "Sn", "Sn", "Sr", "Sr", "Sr", "Sr"], "cell": [[5.723, 0.0, 0.0], [0.0, 5.723, 0.0], [0.0, 0.0, 8.094]], "positions": [[1.287675, 1.573825, -0.202339], [4.149175, 1.287675, 0.202339], [1.573825, 4.435325, -0.202339], [4.435325, 4.149175, 0.202339], [0.286166, 0.0, 2.0235], [2.575334, 2.8615, 2.0235], [1.287675, 1.573825, 4.249339], [4.149175, 1.287675, 3.844661], [1.573825, 4.435325, 4.249339], [4.435325, 4.149175, 3.844661], [-0.286166, 0.0, 6.0705], [3.147666, 2.8615, 6.0705], [0.0, 0.0, 0.0], [2.8615, 2.8615, 0.0], [0.0, 0.0, 4.047], [2.8615, 2.8615, 4.047], [2.8615, 0.0, 2.0235], [0.0, 2.8615, 2.0235], [2.8615, 0.0, 6.0705], [0.0, 2.8615, 6.0705]]}, "structure_after_relaxing_A": {"symbols": ["O", "O", "O", "O", "O", "O", "O", "O", "O", "O", "O", "O", "Sn", "Sn", "Sn", "Sn", "Sr", "Sr", "Sr", "Sr"], "cell": [[5.723, 0.0, 0.0], [0.0, 5.723, 0.0], [0.0, 0.0, 8.089537]], "positions": [[1.243903, 1.615774, 7.803698], [4.105403, 1.245726, 0.285839], [1.617597, 4.477274, 7.803698], [4.479097, 4.107226, 0.285839], [0.38416, 0.076092, 2.022384], [2.47734, 2.937592, 2.022384], [1.243903, 1.615774, 4.330608], [4.105403, 1.245726, 3.758929], [1.617597, 4.477274, 4.330608], [4.479097, 4.107226, 3.758929], [5.33884, -0.076092, 6.067153], [3.24566, 2.785408, 6.067153], [0.0, 0.0, -0.0], [2.8615, 2.8615, -0.0], [-0.0, 0.0, 4.044769], [2.8615, 2.8615, 4.044769], [2.892675, -0.151391, 2.022384], [-0.031175, 2.710109, 2.022384], [2.830325, 0.151391, 6.067153], [0.031175, 3.012891, 6.067153]]}}], "superlattice": {"thicknesses_A": {"SrSnO₃": 22.2, "SrZrO₃": 27.0}, "atoms_held": [1, 3, 6, 8, 11, 14, 17, 20, 23, 26, 29, 31, 34, 36, 39, 42, 45, 48, 51, 53, 56, 59, 63, 66, 70, 73, 76, 79, 82, 85, 89, 92, 95, 98, 102, 105, 108, 111, 115, 118], "structure_before_relaxing_A": {"symbols": ["O", "O", "O", "O", "O", "O", "O", "O", "O", "O", "O", "O", "O", "O", "O", "O", "O", "O", "O", "O", "O", "O", "O", "O", "O", "O", "O", "O", "O", "O", "O", "O", "O", "Sn", "Sn", "Sn", "Sn", "Sn", "Sn", "Sn", "Sn", "Sn", "Sn", "Sn", "Sr", "Sr", "Sr", "Sr", "Sr", "Sr", "Sr", "Sr", "Sr", "Sr", "Sr", "O", "O", "O", "O", "O", "O", "O", "O", "O", "O", "O", "O", "O", "O", "O", "O", "O", "O", "O", "O", "O", "O", "O", "O", "O", "O", "O", "O", "O", "O", "O", "O", "O", "O", "O", "O", "O", "O", "O", "Zr", "Zr", "Zr", "Zr", "Zr", "Zr", "Zr", "Zr", "Zr", "Zr", "Zr", "Zr", "Zr", "Sr", "Sr", "Sr", "Sr", "Sr", "Sr", "Sr", "Sr", "Sr", "Sr", "Sr", "Sr", "Sr"], "cell": [[5.723, 0.0, 0.0], [0.0, 5.723, 0.0], [0.0, 0.0, 49.244471]], "positions": [[1.243903, 1.615774, 48.958632], [1.243903, 1.615774, 7.803698], [1.243903, 1.615774, 15.893235], [4.105403, 1.245726, 8.375376], [4.105403, 1.245726, 16.464913], [1.617597, 4.477274, 48.958632], [1.617597, 4.477274, 7.803698], [1.617597, 4.477274, 15.893235], [4.479097, 4.107226, 8.375376], [4.479097, 4.107226, 16.464913], [0.38416, 0.076092, 2.022384], [0.38416, 0.076092, 10.111921], [0.38416, 0.076092, 18.201458], [2.47734, 2.937592, 2.022384], [2.47734, 2.937592, 10.111921], [2.47734, 2.937592, 18.201458], [1.243903, 1.615774, 4.330608], [1.243903, 1.615774, 12.420145], [1.243903, 1.615774, 20.509682], [4.105403, 1.245726, 3.758929], [4.105403, 1.245726, 11.848466], [4.105403, 1.245726, 19.938003], [1.617597, 4.477274, 4.330608], [1.617597, 4.477274, 12.420145], [1.617597, 4.477274, 20.509682], [4.479097, 4.107226, 3.758929], [4.479097, 4.107226, 11.848466], [4.479097, 4.107226, 19.938003], [5.33884, 5.646908, 6.067153], [5.33884, 5.646908, 14.15669], [3.24566, 2.785408, 6.067153], [3.24566, 2.785408, 14.15669], [3.24566, 2.785408, 22.246227], [0.0, -0.0, -0.0], [0.0, -0.0, 8.089537], [0.0, -0.0, 16.179074], [2.8615, 2.8615, 8.089537], [2.8615, 2.8615, 16.179074], [0.0, -0.0, 4.044769], [0.0, -0.0, 12.134306], [0.0, -0.0, 20.223843], [2.8615, 2.8615, 4.044769], [2.8615, 2.8615, 12.134306], [2.8615, 2.8615, 20.223843], [2.892675, 5.571609, 2.022384], [2.892675, 5.571609, 10.111921], [2.892675, 5.571609, 18.201458], [5.691825, 2.710109, 2.022384], [5.691825, 2.710109, 10.111921], [5.691825, 2.710109, 18.201458], [2.830325, 0.151391, 6.067153], [2.830325, 0.151391, 14.15669], [0.031175, 3.012891, 6.067153], [0.031175, 3.012891, 14.15669], [0.031175, 3.012891, 22.246227], [1.176517, 1.685294, 24.02342], [1.176517, 1.685294, 32.330572], [1.176517, 1.685294, 40.637724], [4.038017, 1.176206, 24.62261], [4.038017, 1.176206, 32.929762], [4.038017, 1.176206, 41.236914], [4.038017, 1.176206, 0.299595], [1.684983, 4.546794, 24.02342], [1.684983, 4.546794, 32.330572], [1.684983, 4.546794, 40.637724], [4.546483, 4.037706, 24.62261], [4.546483, 4.037706, 32.929762], [4.546483, 4.037706, 41.236914], [4.546483, 4.037706, 0.299595], [0.38862, 0.095465, 26.399803], [0.38862, 0.095465, 34.706955], [0.38862, 0.095465, 43.014107], [2.47288, 2.956965, 26.399803], [2.47288, 2.956965, 34.706955], [2.47288, 2.956965, 43.014107], [1.176517, 1.685294, 28.776186], [1.176517, 1.685294, 37.083338], [1.176517, 1.685294, 45.39049], [4.038017, 1.176206, 28.176996], [4.038017, 1.176206, 36.484148], [4.038017, 1.176206, 44.7913], [1.684983, 4.546794, 28.776186], [1.684983, 4.546794, 37.083338], [1.684983, 4.546794, 45.39049], [4.546483, 4.037706, 28.176996], [4.546483, 4.037706, 36.484148], [4.546483, 4.037706, 44.7913], [5.33438, 5.627535, 22.246227], [5.33438, 5.627535, 30.553379], [5.33438, 5.627535, 38.860531], [5.33438, 5.627535, 47.167683], [3.25012, 2.766035, 30.553379], [3.25012, 2.766035, 38.860531], [3.25012, 2.766035, 47.167683], [-0.0, 0.0, 24.323015], [-0.0, 0.0, 32.630167], [-0.0, 0.0, 40.937319], [2.8615, 2.8615, 24.323015], [2.8615, 2.8615, 32.630167], [2.8615, 2.8615, 40.937319], [2.8615, 2.8615, -0.0], [-0.0, 0.0, 28.476591], [-0.0, 0.0, 36.783743], [-0.0, 0.0, 45.090895], [2.8615, 2.8615, 28.476591], [2.8615, 2.8615, 36.783743], [2.8615, 2.8615, 45.090895], [2.888605, 5.553819, 26.399803], [2.888605, 5.553819, 34.706955], [2.888605, 5.553819, 43.014107], [5.695895, 2.692319, 26.399803], [5.695895, 2.692319, 34.706955], [5.695895, 2.692319, 43.014107], [2.834395, 0.169181, 22.246227], [2.834395, 0.169181, 30.553379], [2.834395, 0.169181, 38.860531], [2.834395, 0.169181, 47.167683], [0.027105, 3.030681, 30.553379], [0.027105, 3.030681, 38.860531], [0.027105, 3.030681, 47.167683]]}, "structure_after_relaxing_A": {"symbols": ["O", "O", "O", "O", "O", "O", "O", "O", "O", "O", "O", "O", "O", "O", "O", "O", "O", "O", "O", "O", "O", "O", "O", "O", "O", "O", "O", "O", "O", "O", "O", "O", "O", "Sn", "Sn", "Sn", "Sn", "Sn", "Sn", "Sn", "Sn", "Sn", "Sn", "Sn", "Sr", "Sr", "Sr", "Sr", "Sr", "Sr", "Sr", "Sr", "Sr", "Sr", "Sr", "O", "O", "O", "O", "O", "O", "O", "O", "O", "O", "O", "O", "O", "O", "O", "O", "O", "O", "O", "O", "O", "O", "O", "O", "O", "O", "O", "O", "O", "O", "O", "O", "O", "O", "O", "O", "O", "O", "O", "Zr", "Zr", "Zr", "Zr", "Zr", "Zr", "Zr", "Zr", "Zr", "Zr", "Zr", "Zr", "Zr", "Sr", "Sr", "Sr", "Sr", "Sr", "Sr", "Sr", "Sr", "Sr", "Sr", "Sr", "Sr", "Sr"], "cell": [[5.723, 0.0, 0.0], [0.0, 5.723, 0.0], [0.0, 0.0, 49.244471]], "positions": [[1.22138, 1.614054, 48.93491], [1.243903, 1.615774, 7.803698], [1.243222, 1.61405, 15.892188], [4.105403, 1.245726, 8.375376], [4.104729, 1.242403, 16.465201], [1.616812, 4.495559, 48.931628], [1.617597, 4.477274, 7.803698], [1.618254, 4.475516, 15.892192], [4.479097, 4.107226, 8.375376], [4.479777, 4.103909, 16.465227], [0.393306, 0.079191, 2.015504], [0.38416, 0.076092, 10.111921], [0.387557, 0.072631, 18.201709], [2.502246, 2.929943, 2.034354], [2.47734, 2.937592, 10.111921], [2.473943, 2.93403, 18.201716], [1.244644, 1.618169, 4.334823], [1.243903, 1.615774, 12.420145], [1.246419, 1.606735, 20.517286], [4.111399, 1.250659, 3.756675], [4.105403, 1.245726, 11.848466], [4.105623, 1.239412, 19.932913], [1.621244, 4.483672, 4.335011], [1.617597, 4.477274, 12.420145], [1.61497, 4.468098, 20.517367], [4.48222, 4.110714, 3.752032], [4.479097, 4.107226, 11.848466], [4.478802, 4.100997, 19.932956], [5.337832, 5.646059, 6.066357], [5.33884, 5.646908, 14.15669], [3.249347, 2.786994, 6.068596], [3.24566, 2.785408, 14.15669], [3.225525, 2.782419, 22.247709], [-0.002642, -0.002322, -0.031701], [0.0, 0.0, 8.089537], [0.000377, -0.002552, 16.179249], [2.8615, 2.8615, 8.089537], [2.861123, 2.858936, 16.179247], [0.004901, 0.002345, 4.041019], [0.0, 0.0, 12.134306], [-0.002807, -0.006074, 20.2238], [2.861703, 2.865725, 4.050897], [2.8615, 2.8615, 12.134306], [2.864389, 2.855263, 20.223772], [2.898959, 5.580491, 2.03357], [2.892675, 5.571609, 10.111921], [2.893062, 5.566341, 18.199698], [5.70023, 2.708051, 2.027843], [5.691825, 2.710109, 10.111921], [5.691642, 2.704916, 18.199669], [2.831968, 0.153779, 6.070197], [2.830325, 0.151391, 14.15669], [0.032494, 3.015741, 6.068011], [0.031175, 3.012891, 14.15669], [0.027025, 3.013933, 22.232462], [1.161812, 1.704642, 24.049999], [1.176517, 1.685294, 32.330572], [1.176011, 1.685472, 40.638502], [4.032495, 1.1753, 24.609201], [4.038017, 1.176206, 32.929762], [4.037254, 1.175606, 41.235549], [4.104578, 1.216022, 0.252192], [1.699501, 4.565926, 24.04967], [1.684983, 4.546794, 32.330572], [1.685088, 4.547757, 40.638272], [4.551781, 4.037065, 24.609084], [4.546483, 4.037706, 32.929762], [4.547284, 4.037153, 41.235974], [4.507992, 4.096307, 0.246247], [0.37999, 0.095454, 26.398133], [0.38862, 0.095465, 34.706955], [0.383705, 0.095233, 43.017621], [2.481244, 2.957091, 26.398153], [2.47288, 2.956965, 34.706955], [2.474938, 2.956887, 43.010243], [1.175974, 1.686734, 28.772826], [1.176517, 1.685294, 37.083338], [1.167915, 1.695348, 45.379847], [4.035729, 1.174984, 28.179142], [4.038017, 1.176206, 36.484148], [4.032944, 1.172266, 44.795672], [1.685311, 4.548223, 28.772858], [1.684983, 4.546794, 37.083338], [1.692583, 4.555215, 45.377569], [4.548578, 4.036479, 28.179116], [4.546483, 4.037706, 36.484148], [4.549719, 4.035447, 44.800128], [5.35898, 5.644285, 22.247685], [5.335031, 5.628471, 30.55312], [5.33438, 5.627535, 38.860531], [5.346114, 5.639233, 47.169747], [3.249321, 2.766916, 30.553099], [3.25012, 2.766035, 38.860531], [3.235765, 2.772459, 47.157297], [0.004536, 0.000966, 24.325978], [0.0, 0.0, 32.630167], [-0.000739, 0.000214, 40.937941], [2.856957, 2.862421, 24.325963], [2.8615, 2.8615, 32.630167], [2.861924, 2.861736, 40.93558], [2.866265, 2.859791, -0.027987], [-0.001585, 0.001111, 28.476843], [0.0, 0.0, 36.783743], [0.001176, -7.2e-05, 45.093948], [2.862824, 2.862693, 28.476792], [2.8615, 2.8615, 36.783743], [2.858261, 2.859805, 45.083501], [2.886646, 5.557335, 26.394243], [2.888605, 5.553819, 34.706955], [2.887027, 5.55398, 43.014902], [5.697799, 2.695828, 26.394301], [5.695895, 2.692319, 34.706955], [5.695904, 2.692757, 43.016416], [2.834809, 0.152267, 22.232496], [2.833913, 0.16968, 30.552204], [2.834395, 0.169181, 38.860531], [2.830524, 0.153985, 47.174411], [0.027512, 3.031073, 30.55224], [0.027105, 3.030681, 38.860531], [0.022709, 3.01977, 47.178917]]}}, "run_times": ["r²SCAN relaxation of a strained layer in the DFT code, 4 runs (20 atoms): 24 to 101 s each on 16 vCPUs (AMD EPYC, Intel Xeon).", "r²SCAN bands and permittivity of a strained layer in the DFT code, 2 runs (20 atoms): 63 to 114 s each on 16 vCPUs (AMD EPYC).", "r²SCAN, HSE06, dielectric-dependent hybrid and spin–orbit levels of a strained layer in the DFT code, 2 runs (20 atoms): 184 to 196 s each on 16 vCPUs (Intel Xeon).", "r²SCAN relaxation of the superlattice (120 atoms): 145 s on 16 vCPUs (AMD EPYC)."]}